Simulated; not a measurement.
{"formula": "C14H14N4O4Zn", "space_group": "Cc", "property": "refractive index and optical absorption", "method": {"name": "r²SCAN+rVV10 by independent particles, moved to HSE06's gap, without excitons, local fields, phonons or spin–orbit coupling", "program": "dft", "known_error": "In our tests on 54 crystals with direct gaps over 1.2 eV, it missed the refractive index measured below the gap by 3% on average, while Abbe numbers were about a quarter too high, and absorption near the edge was often only half the measured."}, "notes": ["Local fields, which are strong in a molecule or a molecular ion, would lower the index most along its bonds, and can halve the birefringence, though they hardly changed a carbonate's.", "The remaining notes are on the crystal's structure and ground state.", "The gap in r²SCAN+rVV10 is typically 20 to 30% too narrow, by our tests."], "caution": "The crystal's structure or ground state is in some doubt; see the notes after the results.", "values": {"refractive_index_at_long_wavelengths": 1.71, "electronic_permittivity": 2.91, "refractive_index_at_589_nm": 1.75, "refractive_index_at_589_nm_by_polarisation": {"along b": 1.69, "at 23° from a": 1.73, "at 52° from c": 1.81}, "birefringence_at_long_wavelengths": 0.107, "birefringence_at_589_nm": 0.121, "abbe_number": 24, "onset_of_direct_absorption_at_1_per_μm_eV": 4.46, "onset_above_band_gap_eV": 0.12, "onset_of_direct_absorption_at_10_per_μm_eV": 4.66, "direct_absorption_at_589_nm_per_μm": 0, "efficiency_of_an_ideal_solar_cell_0.5_μm_thick_by_direct_absorption_percent": 0.0}, "structure": {"cell": {"a": 15.269, "b": 11.624, "c": 9.585, "beta": 118.58}, "sites": [["Zn", "4a", -0.0021, 0.1787, -0.0049], ["C", "4a", 0.0284, 0.289, 0.6031], ["C", "4a", 0.0409, 0.262, 0.7507], ["C", "4a", 0.1014, 0.0205, 0.4644], ["C", "4a", 0.1007, 0.3568, 0.1876], ["C", "4a", 0.1338, 0.4391, 0.3262], ["C", "4a", 0.1696, 0.1078, 0.5066], ["C", "4a", 0.2039, 0.0843, 0.1877], ["C", "4a", 0.2332, 0.4958, 0.3729], ["C", "4a", 0.2596, 0.0994, 0.6499], ["C", "4a", 0.2767, 0.0007, 0.2408], ["C", "4a", 0.3179, 0.4105, 0.424], ["C", "4a", 0.3521, 0.2323, 0.0033], ["C", "4a", 0.372, 0.2607, 0.155], ["C", "4a", 0.4316, 0.2089, 0.9729], ["O", "4a", 0.0332, 0.2825, 0.1749], ["O", "4a", 0.1345, 0.3613, 0.0941], ["O", "4a", 0.3032, 0.3054, 0.4345], ["O", "4a", 0.403, 0.4503, 0.4547], ["N", "4a", 0.1168, 0.0749, 0.0533], ["N", "4a", 0.3231, 0.191, 0.6966], ["N", "4a", 0.4174, 0.1803, 0.8262], ["N", "4a", 0.4647, 0.2636, 0.2788], ["H", "4a", 0.0305, 0.0255, 0.3561], ["H", "4a", 0.0928, 0.3084, 0.5882], ["H", "4a", 0.0755, 0.5042, 0.2947], ["H", "4a", 0.1141, 0.2616, 0.8543], ["H", "4a", 0.1369, 0.3926, 0.4275], ["H", "4a", 0.1537, 0.1827, 0.4312], ["H", "4a", 0.2155, 0.163, 0.255], ["H", "4a", 0.2314, 0.4534, 0.7756], ["H", "4a", 0.2517, 0.4448, 0.9716], ["H", "4a", 0.2761, 0.2306, 0.908], ["H", "4a", 0.3189, 0.2446, 0.6083], ["H", "4a", 0.3118, 0.2827, 0.1799], ["H", "4a", 0.3454, 0.0131, 0.3505], ["H", "4a", 0.4736, 0.1882, 0.7969]], "relaxed_in": "r²SCAN+rVV10", "starting_structure": "a measured one from the Crystallography Open Database"}, "ground_state": {"method": "r²SCAN+rVV10", "program": "dft", "energy_above_hull_meV_per_atom": 191, "magnetic_order": "none"}, "notes_on_the_results": {"notes": ["Every transition is moved up by 0.85 eV, which makes the least direct gap 4.34 eV, as in HSE06. That is also its band gap.", "The transition across r²SCAN+rVV10's least direct gap, at Γ, is weak: its Kane energy 2|p|²/m is 0.04 eV, as a mean over polarisations. The first transition at that point whose mean Kane energy is 1 eV or more lies 0.61 eV higher.", "Some polarisation reaches 1 per μm at 4.41 eV, and at 4.51 eV all of them do, a spread of 0.10 eV. The first polarisation lies along b and the last at 17° from c, 90° apart.", "Up to 11 eV, the mean ε₂, smoothed by 0.1 eV, has peaks of 3.0 at 5.0 eV, 3.2 at 6.3 eV, 1.6 at 8.2 eV and 1.4 at 10.0 eV.", "The onsets share the error of HSE06's gap. In our tests on crystals other than halides to which it gave 4 to 6 eV, HSE06 missed 14 measured band gaps by 0.4 eV on average, nearly always too narrow, and 28 edges of absorption by as much, either way.", "The remaining notes are on the crystal's structure and ground state.", "Its volume ends 5% smaller than in the measured structure from which it began."]}, "run_times": {"this_property": ["HSE06 single point (74 atoms, 2×2×2 k-mesh): 24 s on 32 vCPUs (AMD EPYC).", "r²SCAN+rVV10 single point with independent-particle optics (74 atoms, 24 k-points, 12-point k-mesh for the optics, 306 bands, k·p interpolation between the k-points): 83 s on 16 vCPUs (AMD EPYC).", "r²SCAN+rVV10 single point with independent-particle optics (74 atoms, 24 k-points, 1 k-point for the optics, 104 empty bands): 53 s on 16 vCPUs (AMD EPYC).", "Together these used 49 vCPU-minutes."]}}